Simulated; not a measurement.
{"formula": "PdAu4Zn5", "space_group": "P4/mmm", "property": "electric field gradients and quadrupole couplings", "method": {"name": "r²SCAN", "program": "dft", "known_error": "These runs use's own PAW data, which differ from the ground state's."}, "notes": ["The gradients are for atoms at rest. Vzz is the tensor's principal value of largest size. A coupling is the size of eQVzz/h, for the isotope's tabulated quadrupole moment Q (Stone, IAEA, INDC(NDS)-0833, 2021). A site's number counts its element's sites in the structure's order.", "Spin–orbit coupling is left out, which can move the gradients at and beside Au. In our tests it moved some heavy elements' by next to nothing, and Bi's in Bi₂Se₃ by over half."], "caution": "Some of these results are doubtful; see the notes after them.", "structure": {"cell": {"a": 3.142, "c": 15.475}, "sites": [["Pd", "1a", 0, 0, 0], ["Au", "2g", 0, 0, 0.1935], ["Au", "2g", 0, 0, 0.3978], ["Zn", "1d", 0.5, 0.5, 0.5], ["Zn", "2h", 0.5, 0.5, 0.0916], ["Zn", "2h", 0.5, 0.5, 0.2956]], "relaxed_in": "r²SCAN", "starting_structure": "a calculated one from the Alexandria database"}, "values": {"sites": {"Pd": {"Vzz_1e21_V_per_m2": null}, "Au1": {"Vzz_1e21_V_per_m2": -4.51, "asymmetry": 0.0, "Vzz_axis": "along c (towards a neighbouring Pd)", "isotope": "197Au", "quadrupole_coupling_size_MHz": 59.6, "highest_NQR_line_MHz": 29.8}, "Au2": {"Vzz_1e21_V_per_m2": 0.9, "asymmetry": 0.0, "Vzz_axis": "along c", "isotope": "197Au", "quadrupole_coupling_size_MHz": 11.9, "highest_NQR_line_MHz": 5.97}, "Zn1": {"Vzz_1e21_V_per_m2": null}, "Zn2": {"Vzz_1e21_V_per_m2": 0.39, "asymmetry": 0.0, "isotope": "67Zn", "quadrupole_coupling_size_MHz": 1.14, "highest_NQR_line_MHz": 0.341}, "Zn3": {"Vzz_1e21_V_per_m2": null}}}, "ground_state": {"method": "r²SCAN", "program": "dft", "energy_above_hull_meV_per_atom": 9, "magnetic_order": "none"}, "notes_on_the_results": {"notes": ["In 10²¹ V/m², Vzz comes out as −0.17 (asymmetry 0.00) at Pd, −0.08 (asymmetry 0.00) at Zn1 and −0.11 (asymmetry 0.00) at Zn3. That isn't given as a value, since it changes much with the k-points.", "By Löwdin's projections in the DFT code, Au1's d orbitals hold 9.79 electrons, and dxy + dx²−y² − (dxz + dyz)/2 − dz² is 0.00, with z along the axis of Vzz; Au2's d orbitals hold 9.79 electrons, and dxy + dx²−y² − (dxz + dyz)/2 − dz² is 0.00, with z along the axis of Vzz. These counts move charge from anions to cations, so they compare only between sites with like neighbours, and to about 0.03 electron. A positive imbalance makes Vzz more positive, but uneven p orbitals, which aren't counted, often outweigh it.", "The gradient at Au1 and Au2 is less sure than the known error says. Those of linear gold(I) were 11 to 38% too small, and those of square-planar gold(III) up to 1.9 mm/s off, most of all where the measured one is near zero.", "At Zn2, a coarser mesh of k-points may change the gradient by up to a quarter, or by 0.04 × 10²¹ V/m² where it is small."]}, "run_times": {"this_property": ["r²SCAN single point with electric field gradients (10 atoms, 2,646 k-points): 99 s on 4 vCPUs (Intel Xeon).", "r²SCAN single point with electric field gradients on a coarser k-mesh as a check (10 atoms, 1,176 k-points): 17 s on 4 vCPUs (Intel Xeon).", "r²SCAN single point (10 atoms, 576 k-points): 24 s on 4 vCPUs (AMD EPYC).", "Together these used 9.3 vCPU-minutes."]}}